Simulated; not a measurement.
{"formula": "YVO4", "space_group": "I4_1/a", "property": "phonon spectrum", "method": {"name": "harmonic phonons by finite displacements in r²SCAN", "program": "The DFT code for the forces and phonopy 4.13 for the interpolation, with our own scripts for the force constants and sums", "known_error": "In our tests of r²SCAN on insulators without moments, the highest optical frequency at Γ, without any longitudinal shift, was typically 1.3% from the measured one (91 crystals) and the entropy at 298 K 1.2% (62), with nine in ten within about 6 and 4%, but one soft polar mode was 30% too low."}, "notes": ["The force constants are from frozen waves at 4 distinct wavevectors, on a superlattice that is at least 10 Å across.", "The LO–TO splitting is from Born charges and ε∞ found by perturbation theory with r²SCAN.", "The optical frequencies at Γ are without the shift of the longitudinal modes.", "The sums over the modes are given whether or not the crystal survives to each temperature, and leave out anharmonicity and thermal expansion.", "An instability between the calculated wavevectors could be missed, as could a weak one to a uniform strain.", "The Debye temperature is that of a Debye spectrum with the same mean frequency, and can lie far from the usual one, which rests on the sound waves.", "The dispersion's lines are in the reciprocal axes of the conventional cell, and run from Γ up to the wave that doubles the primitive cell. A point with * is interpolated, which is least sure for the lowest branches, and can make a real mode imaginary. At ζ = 0 the longitudinal modes have their shift for that direction.", "Wavevectors q are in the reciprocal axes of the conventional cell.", "The remaining notes are on the crystal's structure and ground state.", "A real form can lie above another if it is made at high pressure or temperature. DFT can also misrank two forms, as r²SCAN puts rutile above anatase, and hcp Co above bcc.", "In our tests on thirteen oxides of pentavalent V, the gap in r²SCAN was from 13% narrower than the measured one to 30% wider, and more often wider."], "structure": {"origin_choice": 2, "cell": {"a": 5.028, "c": 11.203}, "sites": [["Y", "4a", 0, 0.25, 0.125], ["V", "4b", 0, 0.25, 0.625], ["O", "16f", 0.1446, 0.0034, 0.2946]], "relaxed_in": "r²SCAN", "starting_structure": "a calculated one from the Open Quantum Materials Database"}, "values": {"has_imaginary_modes": false, "highest_frequency_cm-1": 920, "optical_frequencies_at_gamma_cm-1": [152, 152, 167, 173, 173, 199, 204, 205, 205, 235, 235, 246, 275, 314, 321, 321, 348, 362, 362, 370, 422, 438, 438, 479, 496, 736, 749, 749, 760, 760, 821, 832, 847], "highest_longitudinal_frequency_at_gamma_cm-1": 920, "frequencies_at_zone_boundary_cm-1": {"q = (0, 0, 1)": [92, 92, 111, 111, 164, 164, 171, 171, 191, 191, 193, 193, 236, 236, 265, 265, 293, 293, 367, 367, 390, 390, 404, 404, 440, 440, 473, 473, 733, 733, 777, 777, 834, 834, 861, 861], "q = (1/2, 0, 1/2)": [105, 127, 130, 137, 148, 174, 182, 183, 200, 209, 218, 220, 236, 244, 254, 276, 286, 319, 324, 346, 378, 392, 393, 403, 436, 454, 457, 475, 729, 735, 762, 773, 810, 841, 845, 912], "q = (1/2, 1/2, 0)": [119, 119, 132, 132, 161, 161, 173, 173, 212, 212, 221, 221, 233, 233, 263, 263, 306, 306, 333, 333, 374, 374, 421, 421, 423, 423, 469, 469, 746, 746, 773, 773, 834, 834, 853, 853]}, "dispersion_cm-1": {"(ζ, 0, 0)": {"ζ = 0": [0, 0, 0, 152, 152, 167, 173, 196, 199, 204, 205, 205, 235, 246, 275, 296, 314, 321, 321, 348, 362, 370, 395, 422, 438, 438, 479, 496, 736, 749, 760, 760, 821, 832, 847, 920], "ζ = 1/2*": [106, 110, 138, 145, 151, 170, 186, 189, 197, 197, 217, 230, 233, 242, 254, 278, 284, 304, 337, 350, 368, 397, 399, 408, 435, 446, 459, 473, 728, 736, 761, 778, 805, 840, 847, 912], "ζ = 1": [92, 92, 111, 111, 164, 164, 171, 171, 191, 191, 193, 193, 236, 236, 265, 265, 293, 293, 367, 367, 390, 390, 404, 404, 440, 440, 473, 473, 733, 733, 777, 777, 834, 834, 861, 861]}, "(ζ, ζ, 0)": {"ζ = 0": [0, 0, 0, 152, 152, 167, 173, 196, 199, 204, 205, 205, 235, 246, 275, 296, 314, 321, 321, 348, 362, 370, 395, 422, 438, 438, 479, 496, 736, 749, 760, 760, 821, 832, 847, 920], "ζ = 1/4*": [77, 85, 143, 143, 158, 159, 173, 183, 194, 213, 219, 224, 255, 257, 259, 271, 282, 315, 331, 333, 361, 383, 405, 416, 425, 445, 453, 488, 749, 755, 760, 776, 791, 843, 845, 904], "ζ = 1/2": [119, 119, 132, 132, 161, 161, 173, 173, 212, 212, 221, 221, 233, 233, 263, 263, 306, 306, 333, 333, 374, 374, 421, 421, 423, 423, 469, 469, 746, 746, 773, 773, 834, 834, 853, 853]}, "(0, 0, ζ)": {"ζ = 0": [0, 0, 0, 152, 152, 167, 173, 173, 204, 205, 205, 222, 235, 235, 246, 314, 321, 321, 332, 348, 362, 362, 370, 422, 438, 438, 493, 496, 749, 749, 760, 760, 821, 832, 847, 881], "ζ = 1/2*": [54, 54, 97, 136, 136, 173, 177, 177, 191, 191, 201, 202, 240, 240, 256, 295, 302, 302, 343, 370, 379, 379, 379, 414, 439, 439, 485, 486, 739, 739, 771, 771, 823, 843, 844, 876], "ζ = 1": [92, 92, 111, 111, 164, 164, 171, 171, 191, 191, 193, 193, 236, 236, 265, 265, 293, 293, 367, 367, 390, 390, 404, 404, 440, 440, 473, 473, 733, 733, 777, 777, 834, 834, 861, 861]}}, "density_of_states": {"bin_width_cm-1": 50, "percent_of_modes": [0, 2, 9, 14, 12, 9, 7, 8, 10, 6, 0, 0, 0, 0, 5, 7, 7, 3, 1]}, "mean_frequency_cm-1": 391, "mean_frequency_by_element_cm-1": {"Y": 175, "V": 406, "O": 441}, "debye_temperature_of_the_mean_frequency_K": 750, "widest_gap_cm-1": 229, "branch_groups": [{"branches": 28, "range_cm-1": [0, 496], "kinetic_energy_percent": {"O": 64, "Y": 21, "V": 14}}, {"branches": 8, "range_cm-1": [725, 920], "kinetic_energy_percent": {"O": 75, "V": 24}}], "zero_point_energy_meV_per_atom": 72.7, "vibrational_free_energy_meV_per_atom": {"50 K": 73, "100 K": 71, "200 K": 63, "298 K": 48, "600 K": -33, "1000 K": -195}, "vibrational_entropy_J_per_K_mol_atoms": {"50 K": 0.8, "100 K": 3.9, "200 K": 11.5, "298 K": 18.1, "600 K": 32.7, "1000 K": 44.7}, "isochoric_heat_capacity_J_per_K_mol_atoms": {"50 K": 2.1, "100 K": 7.4, "200 K": 14.6, "298 K": 18.4, "600 K": 22.7, "1000 K": 24.1}, "isochoric_specific_heat_at_298_K_J_per_g_K": 0.541, "mean_on_site_force_constant_N_per_m": {"Y": 190, "V": 725, "O": 234}, "rms_displacement_along_one_axis_at_298_K_Å": {"Y": 0.067, "V": 0.063, "O": 0.083}, "rms_displacement_along_one_axis_at_0_K_Å": {"Y": 0.035, "V": 0.037, "O": 0.057}, "rms_displacement_by_axis_at_298_K_Å": {"Y": {"c": 0.064, "perpendicular to c": 0.068}, "V": {"c": 0.07, "perpendicular to c": 0.059}, "O": {"c": 0.083, "perpendicular to c": 0.083}}}, "measured": ["The measured highest Raman-active phonon that isn't an LO mode is 828 cm⁻¹, in a phase made by pressure, at room temperature, by Raman scattering (Jayaraman et al., Journal of Physics and Chemistry of Solids, 1987).", "A measured frequency includes anharmonicity, which a harmonic one leaves out, and a mode that the measurement doesn't see can lie higher.", "Measured on YVO4 (zircon, I41/amd): heat capacity 115 J/(mol K) (298 K).", "Measured on YVO4 (I41/amd): heat capacity 104 J/(mol K) (single crystal, 300 K).", "Measured: highest zone-centre phonon 829 cm⁻¹ (Raman).", "Measured: highest zone-centre phonon 829.4 cm⁻¹ (Raman scattering)."], "ground_state": {"method": "r²SCAN", "program": "dft", "energy_above_hull_meV_per_atom": 24, "magnetic_order": "none"}, "notes_on_the_results": {"notes": ["The zone's boundary is listed only where a wave doubles the cell. The softest mode there has 53% of its kinetic energy on Y, 24% on O and 24% on V, and moves the atoms mostly perpendicular to c. Y moves furthest.", "The remaining notes are on the crystal's structure and ground state.", "The crystal's relaxation began in space group C2/c with 12 atoms in the primitive cell, and ended within 0.03 Å of the higher symmetry of space group I4_1/a.", "The crystal lies 24 meV per atom above another structure of this formula, a measured one (COD 9009764) in space group I4_1/amd."]}, "run_times": {"this_property": ["r²SCAN single point, 13 runs (12 atoms, 128 k-points): 9 to 21 s each on 4 vCPUs (AMD EPYC), summing to 3.5 min.", "r²SCAN single point, 32 runs (24 atoms, 64 k-points): 10 to 14 s each on 16 vCPUs (AMD EPYC), summing to 6.1 min.", "r²SCAN DFPT permittivity and Born charges with their ground state (12 atoms, 75 k-points, further k-points of its own for the field's response): 7 s on 16 vCPUs (AMD EPYC).", "phonopy, phonon spectrum and thermal properties from given force constants (12 atoms): 7 s on 4 vCPUs (AMD EPYC).", "phonopy, phonon density of states from given force constants (12 atoms): 4 s on 4 vCPUs (AMD EPYC).", "phonopy, phonon dispersion from given force constants (12 atoms): 2 s on 4 vCPUs (AMD EPYC).", "Together these used 1.9 vCPU-hours."]}}